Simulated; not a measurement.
{"film": "amorphous Ga–Zn oxide (Ga:Zn = 2:1)", "defect": "one H in an oxygen vacancy", "method": "Plane-wave PAW DFT in VASP 6.6.1, with the potentials In_d, Ga_d_GW, Zn, O and H, at 450 eV, in a periodic amorphous cell of about 72 metal atoms, made self-consistent at the one k-point (¼, ¼, ¼). Each run begins with a rough one in PBEsol, which in a charged cell gives a BRMIX warning, as it starts from neutral atoms. Every run is a single point at a structure that r²SCAN relaxed in our DFT code, in a cell that a learned potential had quenched. A defect's structure is a minimum from a search about one site. It needn't be the lowest there, nor its charge the stable one. The cell has one defect for about 100 O, and a uniform background cancels any charge. Its O are matched to the perfect film's by the least movement, which also names any vacant site, and a distance from the defect is from the nearest of that site and its H. r²SCAN and LAK are meta-GGAs, and HSE06 is a screened hybrid. A shift is a core electron's binding energy, as XPS sees it, less its element's mean in the perfect cell. An initial-state shift has no hole, and is that of the depth of r²SCAN's 1s level, for the metals too. A shift with the hole comes from the cost in total energy of taking an electron from one atom's O 1s, In 3d, Ga 2p or Zn 2p shell and out of the cell, while the valence electrons relax, without spin, and the atoms and the other core electrons are held. That cost less the 1s level's depth is set against its mean over eight O, or two atoms of that metal, drawn at random from the perfect cell, and the difference is added to the initial-state shift. A defect's cell is aligned with the perfect one on the levels of the half of the atoms that lie furthest from the defect. The atoms described are any hydroxyl's O, the nearest metal to any H on metal and, where electrons are trapped, the nearby metal or pair of metals whose spheres gain most s electrons in r²SCAN. Beside an H, those must also match the metals that hold the electrons in our DFT code. If that leaves no O or no metal, the most changed one is added, which is that within 4 Å whose 1s level the defect moves most, up or down. In, Ga and Zn count as bonded to O within 2.65, 2.35 and 2.5 Å, and to H within 2.45, 2.2 and 2.25, and H to O within 1.3.", "film's_making": "The film is modelled by 8 cubic, periodic and stoichiometric cells of 168 atoms, with no surface and no hydrogen of their own. A learned potential cooled each from a melt, at 10 K/ps from 1,900 to 700 K, at no pressure. r²SCAN relaxed the cells to zero pressure, though a cube keeps a shear stress of about 1 GPa, and aged them: it put a vacancy (neutral, and +2) or a proton at each O, or a hydride beside each metal atom, relaxed, undid that and relaxed again, and kept any form that was over 0.04 eV lower with no O–O or metal–metal bond. A wider search can still find lower ones. A sputtered or ALD film isn't made so, and its structure may differ.", "known_errors": "An initial-state shift can have the wrong sign beside a defect: in our first 450 or so defects, r²SCAN's hole added 0.4 to 1.0 eV at a hydroxyl, and took 0.3 to 1.0 eV from a metal with trapped electrons, 0.2 ± 0.1 from a hydride's metal and 0.1 ± 0.2 from an O beside a vacancy. Beside a charged defect that was alone, with no free carriers, the shifts would be roughly 0.2 eV higher for each positive charge and lower for each negative one, which can be 100% of them, and that isn't added. The few drawn atoms leave the zero of the shifts with a hole unsure by about 0.04 eV, or 8% of a shift of 0.5 eV. In five defects' cells, a cutoff of 600 eV or four k-points moved r²SCAN's shifts by at most 0.01 eV, or 2% of their mean size. Between gases, such shifts were within about 5% of those of PySCF with all electrons, though each metal had only two or three gases. No larger cell was tried, and no second code has repeated a film.", "lab_check": "Against hydroxyls' measured O 1s shifts in eight crystalline hydroxides and oxyhydroxides, r²SCAN's were 14% (0.16 eV) off on average, mostly too small, which passes our bar of 25%. LAK's and HSE06's were 12% off. In amorphous InGaZnO₄, ZnGa₂O₄ and ZnAl₂O₄, seven separations of O 1s from a metal's line, less the same in that metal's own oxide, were 92% (0.23 eV) off in r²SCAN, which misses that bar, though the sources themselves scatter by 0.1 to 0.3 eV. The shifts of metal–metal bonds in GaSe and InSe had the right sign and were 33% too small, but are too few for a test. No shift at a vacancy or a hydride was checked.", "series": "XPS shifts: single H atoms in oxygen vacancies in amorphous Ga–Zn oxide (Ga:Zn = 2:1)", "cell": {"name": "cell 5, site 118", "atoms_with_no_defect": "Ga48 Zn24 O96", "side_Å": 12.79, "film's_density_g/cm³": 5.08}, "charge": "+1", "hydrogen_is": "H on metal", "metals_about_the_vacant_site_in_the_perfect_film": "Ga2Zn2", "atoms_within_4_Å_of_the_defect_or_described_below,_by_their_numbers_in_this_cell,_xyz_in_Å": "the vacant site: -0.11 0.21 -0.20; H 167: 0.00 0.00 0.00; Ga 33: -0.84 -0.08 1.35; Ga 29: -1.98 -0.25 -1.23; O 108: 1.07 1.18 -2.02; O 96: -2.37 0.60 0.44; Zn 54: 0.62 2.49 -0.73; Zn 53: 1.97 -0.38 -1.43; Zn 71: 0.72 -2.41 0.64; O 83: -1.04 -1.90 1.71; O 109: -0.95 -0.62 -2.72; O 118: 1.27 -2.14 -1.24; O 147: 1.75 -1.20 1.81; O 156: 2.18 1.71 1.14; O 99: -0.47 0.90 2.83; O 153: -2.41 -1.94 -0.63; Ga 19: 3.01 0.07 1.31; Ga 1: -0.03 0.80 -3.46; O 106: 0.19 3.37 1.05; O 133: -1.18 3.41 -1.15; O 146: 3.60 -0.16 -0.43; O 144: -3.27 0.86 -2.06; Ga 3: 1.30 2.74 2.46", "atoms": [{"line": "O 1s of atom 96", "is": "the most changed O within 4 Å", "neighbours_(and_how_many_O_each_metal_has)": "Ga at 1.86 Å (4 O), Ga at 1.90 Å (3 O), Ga at 1.92 Å (4 O)", "from_the_defect_Å": 2.38, "in_the_perfect_film": "Ga at 1.80 Å (4 O), Ga at 1.86 Å (4 O), Ga at 2.07 Å (5 O)", "moved_from_there_Å": 0.24, "initial-state_shift_in_r²SCAN_eV": 0.41, "of_which_the_change_from_the_perfect_film_eV": 0.79, "shift_with_the_hole_eV": {"r²SCAN": 0.36, "LAK": 0.38, "HSE06": 0.38}}, {"line": "Ga 2p of atom 33", "is": "the nearest metal to an H on metal", "neighbours": "O at 1.80, 1.87 and 1.90 Å; H at 1.60 Å; nearest metal Ga at 2.83 Å", "from_the_defect_Å": 1.6, "in_the_perfect_film": "O at 1.80, 1.85, 1.86 and 1.88 Å; nearest metal Ga at 2.72 Å", "moved_from_there_Å": 0.13, "initial-state_shift_in_r²SCAN_eV": 0.33, "of_which_the_change_from_the_perfect_film_eV": 0.43, "shift_with_the_hole_eV": {"r²SCAN": 0.13, "LAK": 0.14, "HSE06": 0.13}}], "other_atoms_within_4_Å": {"columns": "the atom (and its neighbours), its distance from the defect in Å, its initial-state shift in r²SCAN, and the change in that from the perfect film, in eV", "rows": ["Ga 29 (4 O, was 5 O) 2.18 0.69 0.61", "O 108 (GaZn2) 2.37 -0.11 0.52", "Zn 54 (4 O, was 6 O) 2.45 0.00 0.40", "Zn 53 (3 O, was 4 O) 2.46 0.52 0.57", "Zn 71 (4 O) 2.59 0.13 0.17", "O 83 (Ga3Zn) 2.76 0.25 0.03", "O 109 (Ga2Zn) 2.78 0.07 0.43", "O 118 (GaZn2) 2.79 -0.05 0.28", "O 147 (Ga2Zn) 2.79 0.19 0.13", "O 156 (Ga2Zn, was Ga2Zn2) 2.99 -0.25 0.14", "O 99 (Ga2Zn) 3.00 0.25 0.05", "O 153 (Ga3) 3.16 0.17 0.16", "Ga 19 (4 O) 3.28 -0.23 0.14", "Ga 1 (4 O) 3.31 -0.09 0.29", "O 106 (Ga3Zn) 3.41 -0.07 0.15", "O 133 (Ga2Zn) 3.50 -0.26 0.14", "O 146 (GaZn2) 3.63 -0.12 0.27", "O 144 (Ga3) 3.72 0.67 0.14", "Ga 3 (5 O) 3.91 -0.13 0.10"]}, "initial-state_shifts_in_r²SCAN_of_the_cell's_95_O": {"mean_change_from_the_perfect_film_of_the_13_within_4_Å_eV": 0.25, "greatest_eV": {"here": 0.91, "at_the_same_sites_in_the_perfect_film": 0.9}, "number_over_+0.8_eV": {"here": 1, "at_the_same_sites_in_the_perfect_film": 1}}, "rough_addition_to_the_shifts_beside_the_defect_if_it_were_alone,_with_no_background_or_free_carriers,_as_a_point_charge_in_the_film's_calculated_static_permittivity_eV": 0.25, "mean_seconds_for_one_hole_on_16_vCPUs,_with_the_last_two_starting_from_r²SCAN's_orbitals": {"the start in PBEsol": 202, "r²SCAN": 228, "LAK": 261, "HSE06": 2672}, "run_times": ["r²SCAN ground state, with core levels and field gradients, in VASP, 2 runs (168 atoms): 679 to 681 s each on 16 vCPUs (AMD EPYC).", "single points with a core hole in r²SCAN, then LAK, then HSE06, in VASP, 2 runs (168 atoms): 2,590 to 4,139 s each on 16 vCPUs (AMD EPYC, Intel Xeon).", "LAK ground state, with core levels and field gradients, in VASP (168 atoms): 630 s on 16 vCPUs (Intel Xeon).", "HSE06 ground state, with core levels and field gradients, in VASP (168 atoms): 2,282 s on 16 vCPUs (AMD EPYC)."]}